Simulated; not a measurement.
{"formula": "K3B6O10Br", "space_group": "R3m", "property": "point defect", "of": {"defect": "F on O's site", "site": ["O", "9b", 0.2222, 0.7778, 0.4928]}, "method": {"name": "HSE06 supercell at one k-point, with the atoms held where r²SCAN left them after a search in PBEsol, and corrected for its size", "program": "VASP 6.6.1, with our DFT code for the band gap and the permittivities, and pydefect 0.10.1 for the correction"}, "notes": ["Only the nearest neighbours are listed, so longer bonds may be left out.", "The remaining notes are on the crystal's structure and ground state.", "The gap in r²SCAN is typically 20 to 30% too narrow, by our tests."], "caution": "Some of these results are doubtful; see the notes after them.", "structure": {"cell": {"a": 10.114, "c": 8.859}, "sites": [["K", "9b", 0.1527, 0.8473, 0], ["B", "9b", 0.1501, 0.8499, 0.5538], ["B", "9b", 0.2461, 0.7539, 0.3359], ["O", "3a", 0, 0, 0.6624], ["O", "9b", 0.2222, 0.7778, 0.4928], ["O", "18c", 0.1002, 0.4328, 0.2572], ["Br", "3a", 0, 0, 0.2205]], "relaxed_in": "r²SCAN", "starting_structure": "a measured one from the Crystallography Open Database"}, "values": {"host_band_gap_eV": 6.65, "stable_charges": [1, -1], "transition_levels": [{"charges": "+1/-1", "above_valence_band_eV": 4.52, "below_conduction_band_eV": 2.13}]}, "ground_state": {"method": "r²SCAN", "program": "our DFT code", "energy_above_hull_meV_per_atom": 0, "magnetic_order": "none"}, "notes_on_the_results": {"notes": ["Charges from +1 to −1 were calculated, in a supercell of 80 atoms whose images lie 10.1 Å apart. There, at one mean-value k-point, away from Γ, VASP relaxed 14 defect structures with PBEsol, and then, with r²SCAN, the best at each charge that the defect held. A relaxation stops, often at its first step in the second functional, once it is predicted to gain under 4 meV more in the first or 8 meV in the second, and that gain is counted. One that runs out of steps may have up to 50 meV left. The size correction (after Kumagai and Oba) uses a static permittivity of 4.9 to 5.1 by axis. Of three sites it is on the one that is lowest at a charge of +1, by 0.36 and 0.79 eV in PBEsol. Its other charges were started only there, and on another site its levels may differ.", "VASP then ran HSE06 on three of the defect's structures and on the perfect cell, with the atoms held. Those are the states that were stable in r²SCAN or might become so, and the hybrid hasn't tested any other charge. The valence-band top is the perfect cell's highest level, moved by r²SCAN's step from its k-point to the true top, and the gap of 6.7 eV is HSE06's by our DFT code.", "As the Fermi level rises through the gap, the defect's charge goes from +1 to −1. (+1/−1) lies 4.52 eV above the valence-band top and 2.13 eV below the conduction-band bottom. It takes more than one electron at once (negative U), and there the charge 0 lies 0.84 eV higher.", "Counting from the valence-band top, the study from r²SCAN's energies, in the same gap, has (+1/−1) at 4.46 eV.", "At a charge of +1, it has 1 B at 1.38 Å, where O had 2 B at 1.37 to 1.45 Å (of which 1 B is now 2.35 Å away), and lies 0.3 Å off the site. At a charge of −1, it has 1 B at 1.53 Å, where O had 2 B at 1.37 to 1.45 Å (of which 1 B is now 2.82 Å away), and lies 1.6 Å off the site.", "HSE06 often makes so wide a gap too narrow, by a few tenths of an eV or, in the widest, by over 2 eV, so levels may lie further from one edge or both than is given, and one just inside the true gap may be missed."], "on_the_method": {"known_error": "Twenty donors' levels were 0.13 eV from measured ones on average, but the eight deeper than 0.1 eV were 0.3 off and the worst 1.2."}}, "run_times": {"this_property": ["Our DFT code, r²SCAN single point (20 atoms, 54 k-points): 11 s on 4 vCPUs (AMD EPYC).", "Our DFT code, HSE06 single point (20 atoms, 3×3×3 k-mesh): 18 s on 16 vCPUs (Intel Xeon).", "Our DFT code, r²SCAN single point with band energies (20 atoms, 100 k-points, bands at 4 k-points): 15 s on 4 vCPUs (Intel Xeon).", "Our DFT code, r²SCAN DFPT Γ-point phonons, permittivity and Born charges with their ground state (20 atoms, 54 k-points, further k-points of its own for the field's response): 35 s on 16 vCPUs (AMD EPYC).", "pydefect, finite-size charge corrections, 15 runs: 2 to 3 s each on 4 vCPUs, summing to 38 s.", "Its runs, timed or not, include those on the perfect crystal, and the semilocal search for the defect's structures."]}}